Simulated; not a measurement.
{"formula": "RbVBr3", "space_group": "P-3c1", "property": "phonon spectrum", "method": {"name": "harmonic phonons by finite displacements in r²SCAN+U+rVV10", "program": "Our DFT code for the forces and phonopy 4.13 for the interpolation, with our own scripts for the force constants and sums", "known_error": "In our tests of r²SCAN, 11 of 136 crystals with a measured structure had an imaginary mode, and in 7 crystals whose lowest mode was at 20i to 73i cm⁻¹, VASP's lay within 9 cm⁻¹ of it."}, "notes": ["The force constants are from frozen waves at 4 distinct wavevectors, on a superlattice that is at least 12 Å across.", "The LO–TO splitting is from Born charges and ε∞ found by perturbation theory in our DFT code with PBEsol+U, on the crystal as relaxed in PBEsol+U, with a U of 2.4 eV on V, so the longitudinal modes and the highest frequency are less sure than the rest.", "The optical frequencies at Γ are without the shift of the longitudinal modes.", "The zone's boundary is listed only where a wave doubles the cell.", "The dispersion's lines are in the reciprocal axes of the conventional cell, and run from Γ up to the wave that doubles the primitive cell. A point with * is interpolated, which is least sure for the lowest branches, and can make a real mode imaginary. At ζ = 0 the longitudinal modes have their shift for that direction.", "A negative frequency is an imaginary one.", "The remaining notes are on the crystal's structure and ground state.", "In our tests on five chlorides and bromides, the gap in r²SCAN with a U was up to 1.5 eV too narrow.", "r²SCAN+U+rVV10 can choose the wrong magnetic order, or give one to a crystal that really has none."], "structure": {"cell": {"a": 12.775, "c": 6.285}, "sites": [["Rb", "6f", 0.3324, 0, 0.25], ["V", "2b", 0, 0, 0], ["V", "4d", "1/3", "2/3", 0.0387], ["Br", "6f", 0.8343, 0, 0.25], ["Br", "12g", 0.1675, 0.5012, 0.7892]], "relaxed_in": "r²SCAN+U+rVV10 (U = 1 eV on V)", "starting_structure": "a calculated one from the Materials Project"}, "values": {"has_imaginary_modes": null, "highest_frequency_cm-1": 260, "optical_frequencies_at_gamma_cm-1": [-2, 14, 21, 36, 37, 39, 39, 39, 39, 44, 45, 47, 47, 48, 48, 53, 53, 54, 58, 58, 58, 60, 60, 61, 61, 70, 72, 73, 81, 83, 85, 85, 85, 85, 87, 87, 96, 96, 97, 97, 98, 98, 99, 99, 99, 99, 103, 103, 103, 103, 105, 105, 106, 106, 116, 117, 126, 138, 139, 139, 139, 140, 146, 146, 146, 146, 163, 164, 172, 208, 208, 209, 209, 209, 209, 212, 212, 213, 247, 247, 248, 249, 253, 253, 253, 253, 257], "highest_longitudinal_frequency_at_gamma_cm-1": 258, "frequencies_at_zone_boundary_cm-1": {"M": [-1, 8, 12, 25, 26, 32, 32, 33, 35, 39, 39, 40, 41, 41, 42, 42, 43, 52, 52, 53, 56, 56, 57, 60, 60, 60, 62, 71, 74, 74, 79, 79, 82, 82, 85, 85, 87, 88, 89, 95, 96, 97, 97, 98, 98, 99, 99, 99, 102, 103, 103, 104, 104, 105, 105, 106, 107, 119, 120, 120, 138, 139, 139, 140, 140, 140, 147, 147, 152, 165, 168, 168, 208, 208, 209, 209, 209, 209, 212, 212, 213, 246, 247, 247, 248, 253, 253, 259, 259, 260], "A": [31, 31, 31, 31, 41, 41, 41, 41, 44, 44, 49, 49, 49, 49, 53, 53, 55, 55, 55, 55, 55, 55, 57, 57, 59, 59, 59, 59, 62, 62, 62, 62, 67, 67, 69, 69, 81, 81, 83, 83, 86, 86, 102, 102, 102, 102, 106, 106, 106, 106, 108, 108, 108, 108, 122, 122, 122, 122, 126, 126, 126, 126, 130, 130, 130, 130, 153, 153, 153, 153, 161, 161, 228, 228, 228, 228, 230, 230, 230, 230, 235, 235, 235, 235, 237, 237, 237, 237, 248, 248], "L": [33, 33, 36, 36, 37, 37, 41, 41, 43, 43, 47, 47, 49, 49, 52, 52, 53, 53, 54, 54, 57, 57, 58, 58, 60, 60, 61, 61, 63, 63, 64, 64, 65, 65, 70, 70, 82, 82, 83, 83, 84, 84, 102, 102, 105, 105, 105, 105, 107, 107, 108, 108, 108, 108, 123, 123, 123, 123, 124, 124, 127, 127, 127, 127, 131, 131, 154, 154, 157, 157, 157, 157, 229, 229, 229, 229, 229, 229, 231, 231, 231, 231, 233, 233, 239, 239, 243, 243, 243, 243]}, "dispersion_cm-1": {"(ζ, 0, 0)": {"ζ = 0": [-2, 0, 0, 0, 14, 21, 36, 37, 39, 39, 39, 40, 44, 45, 47, 47, 48, 48, 53, 53, 54, 58, 58, 60, 60, 60, 61, 70, 72, 73, 79, 81, 83, 85, 85, 85, 85, 87, 87, 96, 96, 97, 97, 98, 98, 99, 99, 99, 99, 103, 103, 103, 103, 105, 105, 106, 106, 116, 117, 126, 138, 139, 139, 139, 140, 146, 146, 146, 146, 163, 164, 172, 208, 208, 209, 209, 209, 209, 212, 212, 213, 247, 248, 249, 253, 253, 253, 253, 257, 258], "ζ = 1/4*": [-1, 5, 13, 13, 22, 25, 34, 36, 38, 39, 39, 39, 40, 41, 43, 44, 51, 52, 53, 53, 55, 57, 58, 59, 59, 61, 62, 71, 72, 73, 79, 81, 83, 83, 84, 86, 86, 88, 88, 96, 96, 96, 97, 98, 98, 98, 99, 101, 102, 102, 103, 103, 104, 105, 105, 106, 106, 117, 118, 124, 138, 139, 139, 140, 141, 142, 142, 149, 150, 164, 165, 171, 208, 208, 209, 209, 209, 209, 212, 212, 213, 247, 248, 248, 249, 251, 255, 257, 258, 258], "ζ = 1/2": [-1, 8, 12, 25, 26, 32, 32, 33, 35, 39, 39, 40, 41, 41, 42, 42, 43, 52, 52, 53, 56, 56, 57, 60, 60, 60, 62, 71, 74, 74, 79, 79, 82, 82, 85, 85, 87, 88, 89, 95, 96, 97, 97, 98, 98, 99, 99, 99, 102, 103, 103, 104, 104, 105, 105, 106, 107, 119, 120, 120, 138, 139, 139, 140, 140, 140, 147, 147, 152, 165, 168, 168, 208, 208, 209, 209, 209, 209, 212, 212, 213, 246, 247, 247, 248, 253, 253, 259, 259, 260]}, "(ζ, ζ, 0)": {"ζ = 0": [-2, 0, 0, 0, 14, 21, 36, 37, 39, 39, 39, 40, 44, 45, 47, 47, 48, 48, 53, 53, 54, 58, 58, 60, 60, 60, 61, 70, 72, 73, 79, 81, 83, 85, 85, 85, 85, 87, 87, 96, 96, 97, 97, 98, 98, 99, 99, 99, 99, 103, 103, 103, 103, 105, 105, 106, 106, 116, 117, 126, 138, 139, 139, 139, 140, 146, 146, 146, 146, 163, 164, 172, 208, 208, 209, 209, 209, 209, 212, 212, 213, 247, 248, 249, 253, 253, 253, 253, 257, 258], "ζ = 1/3*": [-2, 10, 10, 26, 26, 27, 33, 33, 34, 39, 40, 40, 42, 42, 42, 47, 48, 48, 51, 51, 54, 56, 57, 57, 60, 60, 62, 75, 76, 76, 78, 78, 79, 85, 85, 85, 87, 88, 88, 96, 96, 97, 97, 97, 97, 98, 98, 99, 103, 103, 103, 104, 104, 105, 106, 106, 107, 119, 120, 120, 138, 138, 138, 139, 140, 140, 149, 150, 150, 166, 167, 167, 208, 208, 209, 209, 209, 209, 212, 213, 213, 247, 247, 247, 250, 251, 251, 260, 260, 260], "ζ = 1/2": [-1, 8, 12, 25, 26, 32, 32, 33, 35, 39, 39, 40, 41, 41, 42, 42, 43, 52, 52, 53, 56, 56, 57, 60, 60, 60, 62, 71, 74, 74, 79, 79, 82, 82, 85, 85, 87, 88, 89, 95, 96, 97, 97, 98, 98, 99, 99, 99, 102, 103, 103, 104, 104, 105, 105, 106, 107, 119, 120, 120, 138, 139, 139, 140, 140, 140, 147, 147, 152, 165, 168, 168, 208, 208, 209, 209, 209, 209, 212, 212, 213, 246, 247, 247, 248, 253, 253, 259, 259, 260]}, "(0, 0, ζ)": {"ζ = 0": [0, 0, 0, 1, 14, 21, 36, 37, 39, 39, 39, 39, 45, 47, 47, 48, 48, 53, 53, 54, 58, 58, 58, 58, 60, 60, 61, 61, 70, 73, 73, 81, 83, 85, 85, 85, 85, 87, 87, 96, 96, 97, 97, 98, 98, 99, 99, 99, 99, 103, 103, 103, 103, 105, 105, 106, 106, 116, 117, 126, 138, 139, 139, 139, 140, 146, 146, 146, 146, 163, 164, 172, 208, 208, 209, 209, 209, 209, 212, 212, 237, 247, 247, 248, 249, 253, 253, 253, 253, 257], "ζ = 1/4*": [13, 13, 35, 37, 37, 38, 39, 39, 39, 44, 44, 44, 44, 46, 46, 47, 50, 51, 51, 57, 57, 57, 59, 60, 61, 61, 62, 62, 64, 68, 69, 69, 70, 72, 72, 73, 73, 78, 80, 100, 100, 100, 100, 103, 103, 103, 103, 105, 105, 105, 105, 105, 106, 110, 110, 112, 114, 114, 114, 114, 134, 134, 140, 140, 140, 140, 144, 145, 150, 160, 161, 169, 215, 215, 216, 216, 216, 216, 222, 222, 241, 242, 242, 245, 246, 247, 247, 247, 247, 255], "ζ = 1/2": [31, 31, 31, 31, 41, 41, 41, 41, 44, 44, 49, 49, 49, 49, 53, 53, 55, 55, 55, 55, 55, 55, 57, 57, 59, 59, 59, 59, 62, 62, 62, 62, 67, 67, 69, 69, 81, 81, 83, 83, 86, 86, 102, 102, 102, 102, 106, 106, 106, 106, 108, 108, 108, 108, 122, 122, 122, 122, 126, 126, 126, 126, 130, 130, 130, 130, 153, 153, 153, 153, 161, 161, 228, 228, 228, 228, 230, 230, 230, 230, 235, 235, 235, 235, 237, 237, 237, 237, 248, 248]}}, "density_of_states": {"bin_width_cm-1": 20, "percent_of_modes": [1, 9, 18, 13, 7, 17, 7, 6, 2, 0, 5, 6, 8], "percent_imaginary": "<0.1"}, "mean_frequency_cm-1": null, "zero_point_energy_meV_per_atom": null, "vibrational_entropy_J_per_K_mol_atoms": null, "isochoric_heat_capacity_J_per_K_mol_atoms": null}, "ground_state": {"method": "r²SCAN+U+rVV10", "program": "our DFT code", "energy_above_hull_meV_per_atom": 0, "magnetic_order": "antiferromagnetic"}, "notes_on_the_results": {"notes": ["It isn't settled whether any mode is imaginary. The lowest calculated mode is 2i cm⁻¹ at Γ. That mode's stiffness is within the calculation's noise of zero. It has 82% of its kinetic energy on Br and 17% on V, and moves the atoms mostly along c.", "The sums over the modes don't count as values, since they need every mode to be real, which is in doubt. The sums over the zone give a mean frequency of 114 cm⁻¹, a zero-point energy of 21.2 meV per atom, and at 298 K an entropy of 45.1 and a heat capacity of 24.1 J/(K·mol of atoms). The lowest gap in the spectrum runs from 172 to 208 cm⁻¹.", "The forces are those of its calculated antiferromagnetic order at 0 K."]}, "run_times": {"this_property": ["Our DFT code, r²SCAN+U+rVV10 single point, 75 runs (spin-polarised): from 57 s (30 atoms, 72 k-points) to 11 min (60 atoms, 36 k-points) on 16 vCPUs, summing to 6.1 h.", "Our DFT code, PBEsol+U single point (30 atoms, 16 k-points, spin-polarised): 27 s on 4 vCPUs (Intel Xeon).", "Our DFT code, PBEsol+U single point (30 atoms, 45 k-points, spin-polarised): 36 s on 16 vCPUs (Intel Xeon).", "Our DFT code, PBEsol+U relaxation (30 atoms, 16 k-points, spin-polarised, 6 steps): 30 s on 16 vCPUs (Intel Xeon).", "Our DFT code, PBEsol+U single point with band energies, 3 runs (30 atoms, 45 k-points, spin-polarised): from 25 s (bands at 34 k-points) to 98 s (bands at 42 k-points) on 16 vCPUs, summing to 3.5 min.", "Our DFT code, PBEsol+U DFPT permittivity and Born charges with their ground state (30 atoms, 36 k-points, further k-points of its own for the field's response, spin-polarised): 2.4 min on 16 vCPUs (Intel Xeon).", "phonopy, phonon spectrum and thermal properties from given force constants (30 atoms): 6 s on 4 vCPUs (AMD EPYC).", "phonopy, phonon density of states from given force constants (30 atoms): 3 s on 4 vCPUs (AMD EPYC).", "phonopy, phonon dispersion from given force constants (30 atoms): 2 s on 4 vCPUs (AMD EPYC).", "Together these used 99 vCPU-hours."]}}